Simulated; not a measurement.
{"formula": "AcCl3", "space_group": "P6_3/m", "property": "point defect", "of": {"defect": "Sr on Ac's site"}, "method": {"name": "HSE06 supercell at one k-point, with the atoms held where r²SCAN+rVV10 left them after a search in PBEsol, and corrected for its size", "program": "VASP 6.6.1, with our DFT code for the band gap and the permittivities, and pydefect 0.10.1 for the correction", "known_error": "Only two deep acceptors' levels were checked, which were 0.06 and 0.13 eV deeper than measured; it binds localised holes less deeply than our study in r²SCAN, by up to 2 eV in the widest gaps."}, "notes": ["Charges from +3 to −1 were calculated, in a supercell of 48 atoms whose images lie 11.9 Å apart. There, at one mean-value k-point, away from Γ, VASP relaxed 15 defect structures with PBEsol, and then, with r²SCAN+rVV10, the best at each charge that the defect held. A relaxation stops, often at its first step in the second functional, once it is predicted to gain under 4 meV more in the first or 8 meV in the second, and that gain is counted. One that runs out of steps may have up to 50 meV left. The size correction (after Kumagai and Oba) uses a static permittivity of 7.0 to 9.3 by axis.", "This Sr has no valence electron left to give once the defect's charge is −1, so at +1 the further holes are on the host's atoms. Only the nearest neighbours are listed, so longer bonds may be left out.", "The remaining notes are on the crystal's structure and ground state.", "The gap of a halide in r²SCAN+rVV10 is typically 25 to 35% too narrow, by our tests."], "caution": "Some of these results are doubtful; see the notes after them.", "values": {"host_band_gap_eV": 6.37, "stable_charges": [1, -1], "further_charges_may_be_stable": true, "transition_levels": [{"charges": "+1/-1", "above_valence_band_eV": 0.68, "below_conduction_band_eV": 5.69}]}, "structure": {"cell": {"a": 7.615, "c": 4.553}, "sites": [["Ac", "2c", "1/3", "2/3", 0.25], ["Cl", "6h", 0.3861, 0.0867, 0.25]], "relaxed_in": "r²SCAN+rVV10", "starting_structure": "a measured one from the Crystallography Open Database"}, "ground_state": {"method": "r²SCAN+rVV10", "program": "our DFT code", "energy_above_hull_meV_per_atom": 0, "magnetic_order": "none"}, "notes_on_the_results": {"notes": ["VASP then ran HSE06 on three of the defect's structures and on the perfect cell, with the atoms held. Those are the states that were stable in r²SCAN or might become so, and the hybrid hasn't tested any other charge. The valence-band top is the perfect cell's highest level, moved by r²SCAN's step from its k-point to the true top, and the gap of 6.4 eV is HSE06's by our DFT code. These values leave out spin–orbit coupling, which narrows the ground state's gap by 0.05 eV.", "As the Fermi level rises through the gap, the defect's charge goes from +1 to −1. (+1/−1) lies 0.68 eV above the valence-band top and 5.69 eV below the conduction-band bottom. It takes more than one electron at once, but there the charge 0 lies 0.06 eV higher, so near that a negative U isn't shown.", "Counting from the valence-band top, the study from r²SCAN+rVV10's energies, in the same gap, has (0/−1) at 1.41 eV. That study's energy at a charge of 0 isn't plain r²SCAN's, whose self-interaction tends to spread a carrier. The trapped hole's energy is taken from its orbital, as calculated in the same structure without that carrier.", "At a charge of −1, it has 9 Cl at 3.04 to 3.08 Å, where Ac had 9 Cl at 3.02 to 3.04 Å. At a charge of +1, it has 8 Cl at 2.82 to 3.22 Å, where Ac had 9 Cl at 3.02 to 3.04 Å (of which 1 Cl is now 3.49 Å away), and lies 0.7 Å off the site, and 2 Cl atoms have moved 0.8 to 1.0 Å off their sites, and two Cl have formed a bond of 2.03 Å.", "At a charge of +1, HSE06 leaves a force of 0.8 eV/Å, net of any in the perfect cell, on an atom, so that state might gain up to some tenths of an eV by relaxing. With self-interaction taken out, the study in r²SCAN traps a hole 1.41 eV from the valence-band top, at a charge of 0. Methods can differ by half an eV or more on such a carrier, even on one structure.", "No starting structure put a second hole into the first one's distortion, so a state with two may lie lower than any here, which would deepen its level or add one.", "HSE06 often makes so wide a gap too narrow, by a few tenths of an eV or, in the widest, by over 2 eV, so levels may lie further from one edge or both than is given, and one just inside the true gap may be missed.", "The remaining notes are on the crystal's structure and ground state.", "Learned potentials relaxed some other structures of this formula and put them higher, and DFT didn't calculate them, so one may still be lower."]}, "run_times": {"this_property": ["Our DFT code, r²SCAN single point, 2 runs (8 atoms): 4 s (45 k-points) and 9 s (200 k-points) on 4 vCPUs (AMD EPYC).", "Our DFT code, r²SCAN single point with band energies, 3 runs (8 atoms): from 4 s (45 k-points, bands at 11 k-points) to 10 s (112 k-points, bands at 4 k-points) on 4 vCPUs (AMD EPYC), summing to 23 s.", "Our DFT code, HSE06 single point with band energies (8 atoms, 36 k-points, bands at 1 k-point): 40 s on 16 vCPUs (AMD EPYC).", "Our DFT code, r²SCAN DFPT Γ-point phonons, permittivity and Born charges with their ground state (8 atoms, 45 k-points, 96-point k-mesh for the field's response in a reduced basis, 640-point k-mesh for the sum of the electric susceptibility): 2.0 min on 16 vCPUs (AMD EPYC).", "pydefect, finite-size charge corrections, 22 runs: 2 s each on 4 vCPUs (Intel Xeon), summing to 44 s.", "Its runs, timed or not, include those on the perfect crystal, and the semilocal search for the defect's structures."]}}